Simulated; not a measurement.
{"formula": "Ca4Ga2Al", "space_group": "R-3m", "property": "electric field gradients and quadrupole couplings", "method": {"name": "r²SCAN", "program": "dft", "known_error": "In our tests on 74 crystals, 83 quadrupole couplings of various elements lay typically 10% from the measured ones, and within 25% four times in five, though small ones can be far off."}, "notes": ["The gradients are for atoms at rest. Vzz is the tensor's principal value of largest size. A coupling is the size of eQVzz/h, for the isotope's tabulated quadrupole moment Q (Stone, IAEA, INDC(NDS)-0833, 2021). A site's number counts its element's sites in the structure's order."], "caution": "Some of these results are doubtful; see the notes after them.", "structure": {"cell": {"a": 5.156, "c": 25.335}, "sites": [["Ca", "6c", 0, 0, 0.1264], ["Ca", "6c", 0, 0, 0.3775], ["Ga", "6c", 0, 0, 0.2538], ["Al", "3a", 0, 0, 0]], "relaxed_in": "r²SCAN", "starting_structure": "a calculated one from the Alexandria database"}, "values": {"sites": {"Ca1": {"Vzz_1e21_V_per_m2": -1.41, "asymmetry": 0.0, "isotope": "43Ca", "quadrupole_coupling_size_MHz": 1.39, "highest_NQR_line_MHz": 0.299}, "Ca2": {"Vzz_1e21_V_per_m2": 1.13, "asymmetry": 0.0, "isotope": "43Ca", "quadrupole_coupling_size_MHz": 1.12, "highest_NQR_line_MHz": 0.239}, "Ga": {"Vzz_1e21_V_per_m2": -0.71, "asymmetry": 0.0, "isotope": "69Ga", "quadrupole_coupling_size_MHz": 2.94, "highest_NQR_line_MHz": 1.47}, "Al": {"Vzz_1e21_V_per_m2": -0.09, "asymmetry": 0.0, "Vzz_axis": "along c (towards a neighbouring Ca)", "isotope": "27Al", "quadrupole_coupling_size_MHz": 0.32, "highest_NQR_line_MHz": 0.096}}}, "ground_state": {"method": "r²SCAN", "program": "dft", "energy_above_hull_meV_per_atom": 88, "magnetic_order": "none"}, "notes_on_the_results": {"notes": ["By Löwdin's projections, Al's p orbital along the axis of Vzz holds 0.74 electrons, and the two across it 0.71 each on average. These counts move charge from anions to cations, so they compare only between sites with like neighbours, and to about 0.03 electron. In our tests an imbalance of under 0.2 electron followed the gradient poorly.", "At Ca1, Ca2 and Ga, a coarser mesh of k-points may change the gradient by up to a quarter, or by 0.04 × 10²¹ V/m² where it is small."]}, "run_times": {"this_property": ["r²SCAN single point with electric field gradients, 2 runs (7 atoms): 10 s (1,323 k-points) and 14 s (2,048 k-points) on 16 vCPUs (Intel Xeon).", "r²SCAN single point (7 atoms, 500 k-points): 17 s on 4 vCPUs (Intel Xeon).", "Together these used 7.5 vCPU-minutes."]}}